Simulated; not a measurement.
{"formula": "VMoB", "space_group": "Pnma", "property": "relaxed structure and formation energy", "method": {"name": "r²SCAN", "program": "dft", "known_error": "On alloys and other crystals with few anions or none in our tests, it missed measured formation enthalpies by 0.05 eV per atom and volumes by 1.5% on average. Its competing phases and elements may have used any of our builds. Put on one zero, their energies agreed within 0.13 meV per atom in nine of ten, but about one magnetic run in fifty ended in another state."}, "notes": ["A learned potential took the relaxation's first steps, and DFT finished it. No distortion of lower symmetry was looked for, except any that an order of spins or orbitals brings, so the crystal may be unstable against one.", "The hull is built from a list of measured and predicted phases of these elements, in the same method. Most of those were relaxed by a learned potential and then loosely by DFT, which in a few left the potential's cell as it was.", "In our tests the cohesive energies of 22 transition metals missed by 0.4 eV per atom on average, and a compound carries its elements' errors in proportion.", "The states at the Fermi level are averaged over about 0.1 eV.", "The formation energy is relative to bcc V, bcc Mo and α-rhombohedral B.", "Our list of phases has no other structure of this formula, so none was compared."], "structure": {"cell": {"a": 5.912, "b": 3.105, "c": 7.326}, "sites": [["V", "4c", 0.1415, 0.25, 0.0584], ["Mo", "4c", 0.0324, 0.25, 0.674], ["B", "4c", 0.262, 0.25, 0.3574]], "relaxed_in": "r²SCAN", "before_relaxation": {"source": "a calculated one from the Alexandria database", "space_group": "Pnma", "cell": {"a": 5.942, "b": 3.113, "c": 7.368}, "sites": [["V", "4c", 0.1422, 0.25, 0.0579], ["Mo", "4c", 0.0302, 0.25, 0.674], ["B", "4c", 0.2632, 0.25, 0.3566]]}}, "values": {"formation_energy_eV_per_atom": -0.561, "energy_above_hull_meV_per_atom": 51, "cohesive_energy_eV_per_atom": 6.06, "band_gap_eV": 0.0, "states_at_fermi_level_per_eV_per_atom": 0.33, "unenhanced_sommerfeld_coefficient_mJ_per_K2_per_mol_of_atoms": 0.78, "density_g_per_cm3": 7.79, "volume_Å3_per_atom": 11.21, "magnetic_order": "none", "dimensions_of_bonding": 3, "is_polar": false, "nearest_neighbours_Å": {"V–B": 2.21, "Mo–B": 2.34}, "neighbours": {"V": "4 B (2 at 2.21, 1 at 2.30 and 1 at 2.33 Å), 4 V (2 at 2.44 and 2 at 3.10 Å) and 6 Mo at 2.62 to 2.89 Å", "Mo": "5 B (2 at 2.34, 2 at 2.39 and 1 at 2.69 Å), 6 V at 2.62 to 2.89 Å and 6 Mo (2 at 3.01, 2 at 3.10 and 2 at 3.16 Å)", "B": "4 V (2 at 2.21, 1 at 2.30 and 1 at 2.33 Å) and 5 Mo (2 at 2.34, 2 at 2.39 and 1 at 2.69 Å)"}, "lowest_mixture_of_other_formulas": [{"formula": "VB", "space_group": "Cmcm", "share_of_atoms": 0.667, "formation_energy_eV_per_atom": -0.917, "structure_is_from": "the Materials Project"}, {"formula": "Mo", "share_of_atoms": 0.333}], "energy_above_that_mixture_meV_per_atom": 51}, "notes_on_the_results": {"notes": ["No lower state came from starting with parallel spins."]}, "run_times": {"relaxation_and_ground_state": ["The learned potential PET-OMat, first guess at the structure, which DFT may not use (12 atoms): 9 s on 4 vCPUs (AMD EPYC).", "r²SCAN single point, 5 runs (12 atoms): from 10 s (240 k-points, light settings) to 23 s (660 k-points) on 4 vCPUs, summing to 81 s.", "r²SCAN relaxation (12 atoms, 280 k-points, 6 steps): 12 s on 16 vCPUs (AMD EPYC).", "r²SCAN single point with band energies (12 atoms, 320 k-points, bands at 276 k-points): 8 s on 16 vCPUs (AMD EPYC).", "Together these used 11 vCPU-minutes."]}}